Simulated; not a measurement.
{"formula": "NaSrIrH6", "space_group": "F-43m", "property": "refractive index and optical absorption", "method": {"name": "r²SCAN by independent particles, moved to HSE06's gap, without excitons, local fields, phonons or spin–orbit coupling", "program": "dft", "known_error": "In our tests on 54 crystals with direct gaps over 1.2 eV, it missed the refractive index measured below the gap by 3% on average, while Abbe numbers were about a quarter too high, and absorption near the edge was often only half the measured."}, "notes": ["If p, d or f levels of Ir form a band edge, spin–orbit coupling mixes them, which can brighten a weak or forbidden transition, though not one that parity forbids.", "If this gap lies between the filled and the empty d levels of Ir, excitations within that shell can absorb light far below it.", "The onsets share the error of HSE06's gap. In our tests on nine compounds of Pd, Pt or Ir without moments, none an oxide, fluoride or chloride, HSE06 missed the measured gap by 0.3 eV on average, either way.", "The remaining notes are on the crystal's structure and ground state.", "The gap in r²SCAN is typically 20 to 30% too narrow, by our tests.", "With spin–orbit coupling a gap in r²SCAN is usually too narrow, so it needn't be nearer the real one than the gap without."], "caution": "Some of these results are doubtful; see the notes after them.", "values": {"refractive_index_at_long_wavelengths": 1.9, "electronic_permittivity": 3.6, "refractive_index_at_589_nm": 1.94, "abbe_number": 32, "onset_of_direct_absorption_at_1_per_μm_eV": 5.15, "onset_above_band_gap_eV": 0.4, "onset_of_direct_absorption_at_10_per_μm_eV": 5.69, "direct_absorption_at_589_nm_per_μm": 0, "efficiency_of_an_ideal_solar_cell_0.5_μm_thick_by_direct_absorption_percent": 0.0}, "structure": {"cell": {"a": 7.451}, "sites": [["Na", "4a", 0, 0, 0], ["Sr", "4b", 0.5, 0.5, 0.5], ["Ir", "4c", 0.25, 0.25, 0.25], ["H", "24g", 0.0258, 0.25, 0.25]], "relaxed_in": "r²SCAN", "starting_structure": "a calculated one, made by putting other elements into a structure from the Materials Project or the Crystallography Open Database and relaxing it with the learned potential PET-OMat"}, "ground_state": {"method": "r²SCAN", "program": "dft", "energy_above_hull_meV_per_atom": 0, "magnetic_order": "none"}, "notes_on_the_results": {"notes": ["Every transition is moved up by 1.00 eV, which makes the least direct gap 4.75 eV, as in HSE06. That is also its band gap.", "The transition across r²SCAN's least direct gap, at X, is weak: its Kane energy 2|p|²/m is 0.03 eV, as a mean over polarisations. That is summed over the 2 transitions within about 0.03 eV of the lowest. The first transition at that point whose mean Kane energy is 1 eV or more lies 0.86 eV higher.", "Direct absorption that is under 1 per μm, but can still matter in a thick piece, begins at the least direct gap of 4.75 eV.", "Up to 12 eV, the mean ε₂, smoothed by 0.1 eV, has peaks of 6.1 at 7.0 eV, 5.9 at 8.0 eV, 6.8 at 8.8 eV and 3.7 at 11.4 eV.", "Spin–orbit coupling, which is left out, narrows the least direct gap by 0.31 eV, and may move the onsets by as much."]}, "run_times": {"this_property": ["HSE06 single point (9 atoms, 4×4×4 k-mesh): 5 s on 16 vCPUs (AMD EPYC).", "r²SCAN single point with independent-particle optics (9 atoms, 6×6×6 k-mesh, 56 bands, k·p interpolation between the k-points): 17 s on 4 vCPUs (AMD EPYC).", "r²SCAN single point with independent-particle optics (9 atoms, 6×6×6 k-mesh, 1 k-point for the optics, 26 empty bands): 5 s on 4 vCPUs (AMD EPYC).", "Together these used 2.8 vCPU-minutes."]}}